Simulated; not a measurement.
{"formula": "MgZn4Co6O16", "space_group": "Cm", "property": "a calculation that gave no result", "of": {"calculation": "magnetocrystalline anisotropy", "settings": {"functional": "r2SCAN", "self-consistent": false}}, "method": {"name": "magnetocrystalline anisotropy, for the crystal as relaxed in r²SCAN+U (U = 2.3 eV on Co)", "program": "dft"}, "notes": ["The remaining notes are on the crystal's structure and ground state.", "In our tests on oxides, the gap in r²SCAN with a U missed measured ones by 0.5 eV on average, and was about as often too wide as too narrow.", "r²SCAN+U can choose the wrong magnetic order, or give one to a crystal that really has none.", "With a U, an order of the d orbitals can distort a crystal far more than it really does."], "caution": "The crystal's structure or ground state is in some doubt; see the notes after the results.", "structure": {"cell": {"a": 9.867, "b": 5.674, "c": 9.428, "beta": 90.08}, "sites": [["Mg", "2a", 0, 0, 0], ["Zn", "2a", 0.3302, 0, 0.0085], ["Zn", "2a", 0.3362, 0, 0.3897], ["Zn", "2a", 0.6631, 0, 0.4944], ["Zn", "2a", 0.6645, 0, 0.9016], ["Co", "2a", 0.1632, 0, 0.7072], ["Co", "2a", 0.8323, 0, 0.2251], ["Co", "4b", 0.0835, 0.2505, 0.2247], ["Co", "4b", 0.4143, 0.2514, 0.707], ["O", "2a", 0.1582, 0, 0.1108], ["O", "2a", 0.3303, 0, 0.6053], ["O", "2a", 0.4794, 0, 0.8256], ["O", "2a", 0.5197, 0, 0.3394], ["O", "2a", 0.6648, 0, 0.1123], ["O", "2a", 0.8399, 0, 0.611], ["O", "2a", 0.9972, 0, 0.8051], ["O", "2a", 0.9996, 0, 0.3245], ["O", "4b", 0.076, 0.2364, 0.6124], ["O", "4b", 0.2429, 0.2774, 0.3349], ["O", "4b", 0.2566, 0.2242, 0.8234], ["O", "4b", 0.4176, 0.2645, 0.115]], "relaxed_in": "r²SCAN+U (U = 2.3 eV on Co)", "starting_structure": "a calculated one from the Alexandria database"}, "ground_state": {"method": "r²SCAN+U", "program": "dft", "energy_above_hull_meV_per_atom": 141, "magnetic_order": "ferromagnetic", "kind_of_order_is_decided_in_this_method": false}, "notes_on_the_results": {"notes": ["The anisotropy is not settled, since the spins' response to spin–orbit coupling comes out unstable. An unstable response may be the method's fault, or the calculated collinear order may be no minimum.", "The remaining notes are on the crystal's structure and ground state.", "The crystal's structure is within 0.1 Å of space group P3m1.", "The crystal's relaxation began in space group P3m1 with 27 atoms in the primitive cell, and didn't keep that symmetry.", "The magnetic order is undecided, since the lowest states are too close to rank with confidence."]}, "run_times": {"this_calculation": ["r²SCAN single point with force-theorem magnetic anisotropy, stopped by an error, 3 runs (27 atoms, 64 k-points, spin-polarised): 3.5 to 5.1 min each on 16 vCPUs (Intel Xeon), summing to 12 min."]}}